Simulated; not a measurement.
{"formula": "B6N6H10", "space_group": "C2/c", "property": "refractive index and optical absorption", "method": {"name": "r²SCAN+rVV10 by independent particles, moved to HSE06's gap, without excitons, local fields, phonons or spin–orbit coupling", "program": "dft", "known_error": "In our tests on three crystals of molecules or rare-gas atoms the refractive index was 6 to 9% too high, partly because their relaxed cells are denser than the measured ones."}, "notes": ["Local fields, which are strong in a molecule or a molecular ion, would lower the index most along its bonds, and can halve the birefringence.", "The onsets rest on HSE06's gap, which is too narrow in such crystals, and leave out excitons, which lower a real edge and so take back much of that error, or reverse it. In our two tests, that gap lay 0.3 and 0.4 eV above the measured edge of absorption.", "The remaining notes are on the crystal's structure and ground state.", "In a crystal of molecules, the gap in r²SCAN+rVV10 was typically 35 to 45% narrower than by G₀W₀ in our tests."], "values": {"refractive_index_at_long_wavelengths": 1.65, "electronic_permittivity": 2.72, "refractive_index_at_589_nm": 1.67, "refractive_index_at_589_nm_by_polarisation": {"at 60° from c": 1.52, "at 26° from a": 1.73, "along b": 1.76}, "birefringence_at_long_wavelengths": 0.218, "birefringence_at_589_nm": 0.234, "abbe_number": 40, "onset_of_direct_absorption_at_1_per_μm_eV": 5.79, "onset_above_band_gap_eV": 0.2, "onset_of_direct_absorption_at_10_per_μm_eV": 5.83, "direct_absorption_at_589_nm_per_μm": 0, "efficiency_of_an_ideal_solar_cell_0.5_μm_thick_by_direct_absorption_percent": 0.0}, "structure": {"cell": {"a": 9.141, "b": 20.083, "c": 5.275, "beta": 124.02}, "sites": [["B", "4e", 0, 0.0743, 0.25], ["B", "4e", 0, 0.2928, 0.25], ["B", "8f", 0.0855, 0.1825, 0.1339], ["B", "8f", 0.0886, 0.4016, 0.1379], ["N", "4e", 0, 0.2197, 0.25], ["N", "4e", 0, 0.4364, 0.25], ["N", "8f", 0.0794, 0.1118, 0.1284], ["N", "8f", 0.0829, 0.3309, 0.1335], ["H", "4e", 0, 0.0148, 0.25], ["H", "4e", 0, 0.4866, 0.25], ["H", "8f", 0.1394, 0.0874, 0.0432], ["H", "8f", 0.1441, 0.3067, 0.0505], ["H", "8f", 0.1621, 0.2102, 0.0395], ["H", "8f", 0.1654, 0.4313, 0.0484]], "relaxed_in": "r²SCAN+rVV10", "starting_structure": "a calculated one from the Materials Cloud three-dimensional crystals database, as copied in the data set Massive Atomic Diversity"}, "ground_state": {"method": "r²SCAN+rVV10", "program": "dft", "energy_above_hull_meV_per_atom": 123, "magnetic_order": "none"}, "notes_on_the_results": {"notes": ["Every transition is moved up by 0.90 eV, which makes the least direct gap 5.72 eV, as in HSE06. The band gap in HSE06 is 5.59 eV, and without phonons nothing is absorbed between the two.", "The transition across r²SCAN+rVV10's least direct gap, at Γ, is forbidden or nearly so: its Kane energy 2|p|²/m is under 0.01 eV. The first transition at that point whose mean Kane energy is 1 eV or more lies 0.55 eV higher.", "Some polarisation reaches 1 per μm at 5.78 eV, and at 5.99 eV all of them do, a spread of 0.21 eV. The first polarisation lies along b and the last at 19° from c, 90° apart.", "Up to 13 eV, the mean ε₂, smoothed by 0.1 eV, has a peak of 3.1 at 7.3 eV."]}, "run_times": {"this_property": ["HSE06 single point with band energies (44 atoms, 15 k-points, bands at 8 k-points): 20 s on 16 vCPUs (AMD EPYC).", "r²SCAN+rVV10 single point with independent-particle optics (44 atoms, 54 k-points, 160 bands, k·p interpolation between the k-points): 22 s on 16 vCPUs (AMD EPYC).", "r²SCAN+rVV10 single point with independent-particle optics (44 atoms, 54 k-points, 1 k-point for the optics, 70 empty bands): 17 s on 16 vCPUs (AMD EPYC).", "Together these used 16 vCPU-minutes."]}}